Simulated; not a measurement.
{"formula": "NpHS", "space_group": "P-6m2", "property": "relaxed structure and formation energy", "method": {"name": "r²SCAN", "program": "dft", "known_error": "On compounds of Pa to Cm in our tests, with or without rVV10, it missed over 50 measured formation enthalpies by 0.07 to 0.08 eV per atom and 147 volumes by 2.2% on average."}, "notes": ["A learned potential took the relaxation's first steps, and DFT finished it. No distortion of lower symmetry was looked for, except any that an order of spins or orbitals brings, so the crystal may be unstable against one.", "The values with spin–orbit coupling rest on a further run, with no atom moved and the spins started along c. All the others leave it out. With Pa to Cm we haven't tested the coupling's effect on the formation energy against measurement, and it can differ much between functionals and between programs.", "The hull is built from a list of measured and predicted phases of these elements, in the same method. Most of those were relaxed by a learned potential and then loosely by DFT, which in a few left the potential's cell as it was.", "In our tests the cohesive energies of Th to Cm missed by up to 1 eV per atom.", "The formation energy leaves out zero-point energy, which matters with so much hydrogen.", "Our list of phases has no other structure of this formula, so none was compared.", "A partly filled 5f shell has several states in r²SCAN, and a calculation can end in one that is up to 0.1 eV per atom above the lowest, with another gap and another ranking of the magnetic orders.", "The moments on neptunium are the spins alone, without the orbital moment, which opposes the spin and is usually as large or larger. The real moments on neptunium, and their order, may be quite different, or they may vanish.", "Neptunium has no stable isotope, so this crystal is radioactive.", "With spin–orbit coupling a gap in r²SCAN is usually too narrow, so it needn't be nearer the real one than the gap without.", "r²SCAN can choose the wrong magnetic order, or give one to a crystal that really has none."], "caution": "Some of these results are doubtful; see the notes after them.", "values": {"formation_energy_eV_per_atom": -1.575, "energy_above_hull_meV_per_atom": 0, "cohesive_energy_eV_per_atom": 4.79, "band_gap_eV": 0.12, "gap_is_direct": true, "least_direct_gap_eV": 0.12, "density_g_per_cm3": 9.01, "volume_Å3_per_atom": 16.6, "magnetic_order": "antiferromagnetic", "kind_of_order_is_decided_in_this_method": false, "net_moment_μB_per_formula_unit": 0.0, "formation_energy_with_spin_orbit_eV_per_atom": -1.519, "band_gap_with_spin_orbit_eV": 0.0, "dimensions_of_bonding": 3, "is_polar": false, "nearest_neighbours_Å": {"Np–H": 2.24, "Np–S": 2.95}, "neighbours": {"Np": "3 H at 2.24 Å and 6 S at 2.95 Å", "H": "3 Np at 2.24 Å", "S": "6 Np at 2.95 Å"}, "shortest_distances_of_other_pairs_Å": {"Np–Np": 3.84}, "lowest_mixture_of_other_formulas": [{"formula": "Np2S3", "space_group": "Pnma", "share_of_atoms": 0.556, "formation_energy_eV_per_atom": -2.181, "structure_is_from": "the Materials Project"}, {"formula": "NpH3", "space_group": "Pm-3n", "share_of_atoms": 0.444, "formation_energy_eV_per_atom": -0.632, "structure_is_by_analogy": true}], "energy_above_that_mixture_meV_per_atom": -83}, "structure": {"cell": {"a": 3.871, "c": 3.837}, "sites": [["Np", "1a", 0, 0, 0], ["H", "1c", "1/3", "2/3", 0], ["S", "1f", "2/3", "1/3", 0.5]], "relaxed_in": "r²SCAN", "before_relaxation": {"source": "a calculated one, made by putting other elements into a structure from the Materials Project or the Crystallography Open Database and relaxing it with the learned potential PET-OMat", "left_out_as_compressed": true, "compared_with": "the relaxed cell, which is over 3% larger"}}, "notes_on_the_results": {"notes": ["Through its 3 H and 6 S, Np shares faces with 8 Np, and corners with 12 Np.", "The formation energy is relative to α-Np, H₂ molecules and orthorhombic S₈.", "The relaxed crystal is itself among the listed phases, one from Alexandria.", "In its magnetic order, a distortion strains the crystal by up to 0.2% and shifts atoms by up to 0.03 Å, which is averaged out in the structure that is given. Before that averaging, Np has 3 H (1 at 2.22, 1 at 2.23 and 1 at 2.25 Å).", "Its gap is called direct or indirect in the zone of the magnetic cell, which is 4 times as large as the crystal's primitive cell and folds its bands. r²SCAN puts the filled 5f levels of neptunium too high and the empty ones too low, so the real gap may be much wider than r²SCAN's.", "With spin–orbit coupling any gap is at most 0.02 eV.", "Its orders lie further apart than couplings of spins could put them, mostly by their fillings of the 5f orbitals, so the order is in doubt."]}, "run_times": {"relaxation_and_ground_state": ["r²SCAN single point, 12 runs (spin-polarised): from 7 s (3 atoms, 252 k-points) to 64 s (12 atoms, 200 k-points) on 4 vCPUs (AMD EPYC), summing to 5.0 min.", "r²SCAN single point, 4 runs (spin-polarised): from 24 s (6 atoms, 1,215 k-points) to 53 s (12 atoms, 324 k-points, light settings) on 16 vCPUs (AMD EPYC), summing to 2.7 min.", "r²SCAN relaxation (3 atoms, 10×10×10 k-mesh, spin-polarised, 8 steps): 58 s on 4 vCPUs (AMD EPYC).", "r²SCAN relaxation, 4 runs (spin-polarised): from 31 s (6 atoms, 360 k-points, 4 steps) to 73 s (12 atoms, 200 k-points, 5 steps) on 16 vCPUs (AMD EPYC), summing to 2.9 min.", "r²SCAN single point with band energies, 2 runs (12 atoms, 200 k-points, spin-polarised): 21 s (bands at 4 k-points) and 43 s (bands at 142 k-points) on 16 vCPUs (AMD EPYC).", "r²SCAN single point with band energies (12 atoms, 60 k-points, bands at 12 k-points, spin-polarised): 23 s on 4 vCPUs (AMD EPYC).", "r²SCAN+SOC single point with band energies (12 atoms, 60 k-points, bands at 12 k-points): 84 s on 16 vCPUs (AMD EPYC).", "Together these used 2.6 vCPU-hours."]}}